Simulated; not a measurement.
{"formula": "Na2Zn3(SeO3)4", "space_group": "C2/c", "property": "orbital make-up of the electronic states", "method": {"name": "r²SCAN, with Löwdin's projections of the states", "program": "our DFT code", "known_error": "In our tests on 61 crystals, our DFT code and VASP agreed within 0.05 eV on a centre and 1 point on a share nine times in ten, but another choice of orbitals often changes a share by 10 to 60% of itself, and typically moves a centre by 0.1 eV, or by 0.3 for an early metal's d and 0.7 for a metal's p."}, "notes": ["Our DFT code projects the states on free atoms' orbitals, made orthogonal by Löwdin's method, and our own script averages over energy, so counts and shares are approximate.", "A shell's centre is the mean energy of the middle 80% of its filled states, over all its element's atoms, and its marks are the means around their 10% and 90% points. Its count includes its share of the bonds, so a formally empty shell has one too.", "What a shell has below the lowest energy that is counted, as in the 2s bands of N, O and F, is left out, so its count can be short.", "In our tests against measurement (in arXiv:1505.05245 and arXiv:2007.11150), r²SCAN put the d states of Zn and Cd 1.6 to 3.2 eV too high.", "Energies are from the valence-band top, and states are counted down to −12 eV, or −17 for Zn 3d. A shell may have gaps between its marks, so its centre is a mean and needn't be a level. Weight in a distant band can pull a mark far out, and the centre too.", "The shares of the highest filled and the lowest empty state are means over any states that are degenerate with them. Those within 0.3 eV can differ, since a flatter band nearby can outweigh that state.", "The rest of the states lies in shells that aren't named, such as most elements' outer s, or in no orbital, as between the atoms. Most metals' empty p shells aren't projected on, so their neighbours' counts and shares take in part of that weight.", "These states are calculated without spin–orbit coupling, which would split Se 4p.", "The remaining notes are on the crystal's structure and ground state.", "The gap in r²SCAN is typically 20 to 30% too narrow, by our tests."], "values": {"filled_shells": {"Zn 3d": {"electrons_per_atom": 9.9, "centre_eV": -4.57, "lower_mark_eV": -6.0, "upper_mark_eV": -2.6}, "Se 4p": {"electrons_per_atom": 2.1, "centre_eV": -4.93, "lower_mark_eV": -6.7, "upper_mark_eV": -1.5}, "O 2p": {"electrons_per_atom": 5.0, "centre_eV": -2.89, "lower_mark_eV": -6.6, "upper_mark_eV": -0.8}}, "shares_within_0.3_eV_of_the_valence_band_top_percent": {"O 2p": 73, "Se 4p": 10, "Zn 3d": 5, "the rest": 12}, "shares_within_0.3_eV_of_the_conduction_band_bottom_percent": {"Se 4p": 49, "O 2p": 29, "the rest": 21}, "shares_of_the_highest_filled_state_percent": {"O 2p": 73, "Se 4p": 9, "Zn 3d": 5, "the rest": 13}, "shares_of_the_lowest_empty_state_percent": {"Se 4p": 51, "O 2p": 28, "the rest": 21}}, "structure": {"cell": {"a": 12.209, "b": 6.704, "c": 14.573, "beta": 90.2}, "sites": [["Na", "8f", 0.1266, 0.1345, 0.465], ["Zn", "4e", 0, 0.2315, 0.25], ["Zn", "8f", 0.0075, 0.3122, 0.868], ["Se", "8f", 0.1403, 0.33, 0.0682], ["Se", "8f", 0.1813, 0.1014, 0.7313], ["O", "8f", 0.0301, 0.4009, 0.14], ["O", "8f", 0.0679, 0.2107, 0.9845], ["O", "8f", 0.0982, 0.0879, 0.6368], ["O", "8f", 0.1274, 0.3088, 0.7808], ["O", "8f", 0.1283, 0.0892, 0.2964], ["O", "8f", 0.1752, 0.4515, 0.524]], "relaxed_in": "r²SCAN", "starting_structure": "a measured one from the Crystallography Open Database"}, "ground_state": {"method": "r²SCAN", "program": "our DFT code", "energy_above_hull_meV_per_atom": 0, "magnetic_order": "none"}, "run_times": {"this_property": ["Our DFT code, r²SCAN single point with density of states (42 atoms, 75 k-points, 400-point k-mesh for the density of states): 1.8 min on 16 vCPUs (AMD EPYC)."]}}